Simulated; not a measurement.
{"formula": "Ba3Co(CN)3", "space_group": "P6_3/m", "property": "spin–orbit splittings at the band edges", "method": {"name": "r²SCAN with spin–orbit coupling", "program": "dft", "known_error": "In our tests on 11 semiconductors with no atom heavier than tellurium, r²SCAN's split-off energies were typically 5% under the measured ones (in Carrier and Wei, arXiv:cond-mat/0403409), while its gaps are usually too narrow, and its spin splittings have had only one test against measurement (Sakano et al., arXiv:1205.3005)."}, "notes": ["The bands, and so the gap, were made self-consistent with spin–orbit coupling, with no atom moved.", "The crystal has an inversion, which with time reversal keeps every level twofold, so no band's spins are split."], "values": {"r²SCAN_gap_without_the_coupling_eV": 0.79, "r²SCAN_gap_with_the_coupling_eV": 0.79, "valence_top_at": "H", "conduction_bottom_at": "Γ", "valence_spin_splitting_meV": 0, "valence_spin_splitting_coefficient_α_eV_Å": 0, "conduction_spin_splitting_meV": 0, "conduction_spin_splitting_coefficient_α_eV_Å": 0}, "structure": {"cell": {"a": 9.069, "c": 5.775}, "sites": [["Ba", "6h", 0.3775, 0.0691, 0.25], ["Co", "2c", "1/3", "2/3", 0.25], ["C", "6h", 0.156, 0.6941, 0.25], ["N", "6h", 0.0317, 0.7155, 0.25]], "relaxed_in": "r²SCAN", "starting_structure": "a calculated one from the Materials Project"}, "ground_state": {"method": "r²SCAN", "program": "dft", "energy_above_hull_meV_per_atom": 0, "magnetic_order": "none"}, "notes_on_the_results": {"notes": ["Without the coupling, neither edge is a threefold level that lies clear of the other bands, so no split-off energy is given.", "The remaining notes are on the crystal's structure and ground state.", "At its size, the gap in r²SCAN is typically 20 to 40% too narrow, by our tests, and can be under half the real one."]}, "run_times": {"this_property": ["r²SCAN+SOC single point with band energies (20 atoms, 45 k-points, with a search for the band edges over many further k-points): 19 s on 16 vCPUs (AMD EPYC)."]}}